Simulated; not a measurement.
{"formula": "Mg2RuB6", "space_group": "Pbam", "property": "Bader charges", "method": {"name": "r²SCAN, with Bader's analysis of the density", "program": "our DFT code", "known_error": "In our tests on over 100 crystals, our DFT code's and VASP's mean charges of an element differed by 0.01 e in the median, and by about 0.3 e at most, in perchlorates, where our DFT code's match a calculation with all the electrons."}, "notes": ["Sites are numbered by element in the order of the structure's list, and are given only where an element's atoms differ by 0.05 e or more.", "A Bader charge is not an oxidation state: in a salt it's usually smaller, and in an alloy it also counts how the atoms share the space.", "Our own script averages the atoms' charges, and gives any maximum of the density on a bond between two like atoms of a non-metal or metalloid to those atoms.", "Electrons between the atoms, as in an electride, count as an atom's unless the density has a maximum there."], "structure": {"cell": {"a": 8.861, "b": 11, "c": 3.447}, "sites": [["Mg", "4g", 0.055, 0.1301, 0], ["Mg", "4g", 0.1698, 0.4135, 0], ["Ru", "4g", 0.1436, 0.68, 0], ["B", "4h", 0.019, 0.2886, 0.5], ["B", "4h", 0.0555, 0.564, 0.5], ["B", "4h", 0.0928, 0.9747, 0.5], ["B", "4h", 0.1329, 0.8196, 0.5], ["B", "4h", 0.2017, 0.2395, 0.5], ["B", "4h", 0.2435, 0.0792, 0.5]], "relaxed_in": "r²SCAN", "starting_structure": "a calculated one from the Open Quantum Materials Database"}, "values": {"mean_charges_e": {"Mg": 1.7, "Ru": -0.06, "B": -0.56}, "charges_of_unlike_sites_e": {"B1": -0.55, "B2": -0.47, "B3": -0.64, "B4": -0.55, "B5": -0.55, "B6": -0.58}, "mean_basin_volumes_Å3": {"Mg": 5.0, "Ru": 15.0, "B": 9.8}}, "ground_state": {"method": "r²SCAN", "program": "our DFT code", "energy_above_hull_meV_per_atom": 0, "magnetic_order": "none"}, "run_times": {"this_property": ["Our DFT code, r²SCAN single point with Bader charges (36 atoms, 264 k-points): 30 s on 16 vCPUs (Intel Xeon)."]}}